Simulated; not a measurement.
{"material": "CuZn(110) on LaScO₃(100) (orthorhombic perovskite structure)", "family": "metal films on oxides and halides", "design": {"metal": "CuZn(110)", "substrate": "LaScO3(100)"}, "interface": "CuZn(110) on LaScO₃(100) (orthorhombic perovskite structure)", "metal_structure": "caesium chloride", "model": "A clean film on a clean face, at 0 K. It is strained to a common cell with at least six of its atoms to a layer, and never to a smaller one or a multiple of that, even where the two lattices match, so it usually meets the face at many different sites. The work of adhesion is the work to part them, or twice the metal's surface energy if that is less. The contact angle follows from it by the Young–Dupré equation.", "method": "r²SCAN+rVV10 with PAW at 450 eV, in the DFT code. The learned potential PET-MAD searched for the face's reconstruction and the film's placing, and DFT relaxed the lowest that it found, with the ceramic's lower half held and the film's outer layers rigid. There is no dipole correction. Each material's crystal and surface energy, and an insulator's band edges, were calculated once beforehand, and aren't among this design's timed runs.", "check_against_measurements": {"summary": "The work of adhesion was compared with published wetting, mostly read at second hand (Harding 1970, Ogino 1973, Li 1992, Gladkikh 2015, and others). Nearly all is of liquid drops, whose works were divided by 0.78, the median ratio of the liquids' measured tensions to the calculated surface energies. On 46 pairs, changes were 0.73 J/m² off, against 0.84 for predicting none, but changes of substrate alone were no better than predicting none, and Fe, Co and Ni on silica came out about 1 J/m² too low. So the least change is supported only for a change of metal. A single contact angle, fitted to all pairs, does better, at 0.60. Pairs that reacted in the laboratory were left out, though some are allowed here, such as Ti on MgO. The angle was not scored, and the height and the barrier are unchecked. Three pairs that were found later, on Y₂O₃ and BaTiO₃, were missed by 0.4 to 0.6 J/m², and leave those figures nearly as they are. Only 16 of the listed crystals were compared, so the rest are unchecked, as are films of Sb, Bi and compounds.", "properties": {"work of adhesion": {"bar": "missed, with an error in a change of 0.73 J/m² where at most 0.45 was allowed, and 73% of signs right where 80% were needed", "least_change_taken_as_resolved": "0.8 J/m²"}}, "failed": {"a work of adhesion's change between two substrates": "an error in a change of 0.68 J/m², against a bar of 0.45 and 0.60 for predicting no change"}}, "warnings": ["The film is perfectly ordered, and none of its elements is let gather at a face. Its contact angle is only formal."], "work_of_adhesion_J_per_m2": 1.11, "work_to_part_J_per_m2": 1.11, "work_to_part_before_sides_relax_J_per_m2": 1.28, "work_to_part_by_PET_MAD_J_per_m2": 0.82, "given_back_as_sides_relax_J_per_m2": {"film": 0.06, "ceramic": 0.1}, "contact_angle_degrees": 108, "metal_surface_energy_J_per_m2": 1.61, "ceramic_surface_energy_mean_of_both_faces_J_per_m2": 1.45, "first_layer_above_highest_ceramic_atom_angstrom": 2.27, "first_layer_to_nearest_ceramic_atom": {"Cu–O": {"least_angstrom": 3.4, "mean_angstrom": 3.49, "film_atoms": 4, "film_atoms_near_the_least": 4, "near_means_within_angstrom": 0.35}, "Cu–La": {"least_angstrom": 3.19, "mean_angstrom": 3.82, "film_atoms": 4, "film_atoms_near_the_least": 1, "near_means_within_angstrom": 0.35}, "Cu–Sc": {"least_angstrom": 3.96, "mean_angstrom": 4.38, "film_atoms": 4, "film_atoms_near_the_least": 2, "near_means_within_angstrom": 0.35}, "Zn–O": {"least_angstrom": 1.99, "mean_angstrom": 2.72, "film_atoms": 4, "film_atoms_near_the_least": 2, "near_means_within_angstrom": 0.35}, "Zn–La": {"least_angstrom": 3.52, "mean_angstrom": 3.71, "film_atoms": 4, "film_atoms_near_the_least": 2, "near_means_within_angstrom": 0.35}, "Zn–Sc": {"least_angstrom": 3.39, "mean_angstrom": 3.39, "film_atoms": 4, "film_atoms_near_the_least": 4, "near_means_within_angstrom": 0.35}}, "in_the_top_angstrom_of_a_cell_of_the_bare_face": "4 O, 1 La and 2 Sc", "area_angstrom2": 45.7, "film_principal_strains": [-0.0181, -0.0255], "angle_as_laid_between_film_shortest_in_plane_bond_and_face_shortest_repeat_degrees": 54.9, "k_mesh": [5, 3, 1], "electron_barrier_with_HSE06_edges_eV": 2.7, "ceramic_HSE06_gap_on_its_mesh_eV": 5.86, "barrier_range_over_the_middle_atoms_eV": 0.23, "barrier_definition": "The bulk's HSE06 conduction edge, lined up on the electrostatic potential at the slab's middle atoms, less the slab's r²SCAN+rVV10 Fermi level. The range is the span of those atoms' line-ups. That span is between single sites of a thin, relaxed slab, and isn't the mean's error. In 173 test designs the innermost atoms alone moved the mean by at most about 0.25 eV.", "bulk_HSE06_and_r2SCAN_edges_seconds_on_16_CPUs": 309, "crystals": ["LaScO₃ is indexed in Pnma, with a = 5.776 Å, b = 8.071 Å, c = 5.665 Å, as DFT relaxed it. It started from the Crystallography Open Database's entry 1532823, which PET-MAD relaxed first.", "CuZn is indexed in Pm-3m, with a = 2.906 Å, as DFT relaxed it. It started from the Crystallography Open Database's entry 9008814, which PET-MAD relaxed first."], "structure_relaxed_by_PET_MAD": {"cell_angstrom": [[0.0, 5.665, 0.0], [-8.071, 0.0, 0.0], [0.0, 0.0, 30.118]], "elements": ["O", "O", "La", "O", "Sc", "Sc", "O", "La", "O", "O", "O", "O", "La", "O", "Sc", "Sc", "O", "La", "O", "O", "O", "O", "La", "O", "Sc", "Sc", "O", "La", "O", "O", "O", "O", "La", "O", "Sc", "Sc", "O", "La", "O", "O", "Zn", "Zn", "Zn", "Zn", "Cu", "Cu", "Cu", "Cu", "Zn", "Zn", "Zn", "Zn", "Cu", "Cu", "Cu", "Cu", "Zn", "Zn", "Zn", "Zn", "Cu", "Cu", "Cu", "Cu", "Zn", "Zn", "Zn", "Zn", "Cu", "Cu", "Cu", "Cu"], "positions_angstrom": [[-4.155, 0.891, 5.501], [-7.952, 0.891, 5.5], [-2.018, 0.109, 6.211], [-6.054, 3.338, 6.114], [-7.97, 2.668, 6.434], [-4.138, 2.668, 6.433], [-2.018, 2.457, 6.499], [-6.055, 5.635, 6.536], [-3.653, 4.466, 7.526], [-0.382, 4.466, 7.526], [-4.447, 1.719, 8.154], [-7.659, 1.718, 8.153], [-2.019, 2.933, 8.971], [-6.054, 5.099, 9.076], [-8.049, 5.636, 9.234], [-4.059, 5.636, 9.233], [-2.018, 0.529, 9.326], [-6.054, 2.774, 9.602], [-3.618, 3.99, 10.446], [-0.418, 3.99, 10.446], [-4.421, 1.148, 11.001], [-7.682, 1.148, 11.003], [-2.019, 5.623, 11.832], [-6.053, 3.365, 12.011], [-0.012, 2.825, 12.188], [-4.023, 2.825, 12.189], [-2.017, 2.29, 12.397], [-6.051, 0.077, 12.427], [-3.644, 4.579, 13.273], [-0.389, 4.578, 13.275], [-4.44, 1.705, 13.953], [-7.664, 1.705, 13.953], [-2.015, 2.81, 14.868], [-6.052, 5.197, 14.828], [-0.073, 5.583, 14.979], [-3.959, 5.582, 14.976], [-2.016, 0.514, 15.131], [-6.051, 2.914, 15.346], [-3.85, 3.808, 15.984], [-0.179, 3.807, 15.984], [-3.959, 3.946, 17.95], [-8.135, 3.948, 17.953], [-4.102, 6.803, 18.142], [-7.99, 6.801, 18.14], [-6.045, 5.31, 18.466], [-2.01, 5.488, 18.513], [-6.047, 2.591, 18.527], [-2.009, 2.437, 18.547], [-6.044, 3.965, 20.554], [-2.006, 3.962, 20.499], [-6.042, 6.776, 20.528], [-2.009, 6.779, 20.595], [-4.024, 5.347, 20.258], [-8.061, 5.351, 20.267], [-4.025, 2.553, 20.311], [-8.061, 2.55, 20.31], [-4.028, 3.955, 22.563], [-8.063, 3.955, 22.563], [-4.028, 6.787, 22.563], [-8.063, 6.787, 22.563], [-6.046, 5.371, 22.563], [-2.01, 5.371, 22.563], [-6.046, 2.539, 22.563], [-2.01, 2.539, 22.563], [-6.046, 3.955, 24.618], [-2.01, 3.955, 24.618], [-6.046, 6.787, 24.618], [-2.01, 6.787, 24.618], [-4.028, 5.371, 24.618], [-8.063, 5.371, 24.618], [-4.028, 2.539, 24.618], [-8.063, 2.539, 24.618]]}, "structure_relaxed_by_DFT": {"cell_angstrom": [[0.0, 5.665, 0.0], [-8.071, 0.0, 0.0], [0.0, 0.0, 30.118]], "elements": ["O", "O", "La", "O", "Sc", "Sc", "O", "La", "O", "O", "O", "O", "La", "O", "Sc", "Sc", "O", "La", "O", "O", "O", "O", "La", "O", "Sc", "Sc", "O", "La", "O", "O", "O", "O", "La", "O", "Sc", "Sc", "O", "La", "O", "O", "Zn", "Zn", "Zn", "Zn", "Cu", "Cu", "Cu", "Cu", "Zn", "Zn", "Zn", "Zn", "Cu", "Cu", "Cu", "Cu", "Zn", "Zn", "Zn", "Zn", "Cu", "Cu", "Cu", "Cu", "Zn", "Zn", "Zn", "Zn", "Cu", "Cu", "Cu", "Cu"], "positions_angstrom": [[-4.155, 0.891, 5.501], [-7.952, 0.891, 5.5], [-2.018, 0.109, 6.211], [-6.054, 3.338, 6.114], [-7.97, 2.668, 6.434], [-4.138, 2.668, 6.433], [-2.018, 2.457, 6.499], [-6.055, 5.635, 6.536], [-3.653, 4.466, 7.526], [-0.382, 4.466, 7.526], [-4.447, 1.719, 8.154], [-7.659, 1.718, 8.153], [-2.019, 2.933, 8.971], [-6.054, 5.099, 9.076], [-8.049, 5.636, 9.234], [-4.059, 5.636, 9.233], [-2.018, 0.529, 9.326], [-6.054, 2.774, 9.602], [-3.618, 3.99, 10.446], [-0.418, 3.99, 10.446], [-4.424, 1.146, 10.995], [-7.684, 1.146, 10.994], [-2.018, 5.618, 11.856], [-6.054, 3.353, 12.027], [-0.013, 2.819, 12.182], [-4.023, 2.819, 12.182], [-2.018, 2.298, 12.354], [-6.054, 0.065, 12.426], [-3.663, 4.555, 13.277], [-0.373, 4.555, 13.277], [-4.425, 1.696, 13.943], [-7.682, 1.697, 13.943], [-2.018, 2.807, 14.837], [-6.053, 5.223, 14.826], [-0.069, 5.581, 14.986], [-3.967, 5.581, 14.986], [-2.018, 0.495, 15.05], [-6.053, 2.911, 15.297], [-3.856, 3.804, 15.98], [-0.179, 3.805, 15.981], [-3.986, 3.94, 17.957], [-8.116, 3.94, 17.957], [-4.077, 6.802, 18.151], [-8.025, 6.802, 18.152], [-6.052, 5.356, 18.377], [-2.016, 5.466, 18.428], [-6.051, 2.551, 18.47], [-2.016, 2.448, 18.497], [-6.049, 3.968, 20.445], [-2.014, 3.958, 20.411], [-6.05, 6.765, 20.461], [-2.013, 6.77, 20.513], [-4.032, 5.337, 20.221], [-8.068, 5.336, 20.219], [-4.037, 2.556, 20.259], [-8.062, 2.556, 20.26], [-4.027, 3.947, 22.473], [-8.063, 3.947, 22.473], [-4.027, 6.779, 22.473], [-8.063, 6.779, 22.473], [-6.045, 5.363, 22.473], [-2.01, 5.363, 22.473], [-6.045, 2.531, 22.473], [-2.01, 2.531, 22.473], [-6.045, 3.947, 24.528], [-2.01, 3.947, 24.528], [-6.045, 6.779, 24.528], [-2.01, 6.779, 24.528], [-4.027, 5.363, 24.528], [-8.063, 5.363, 24.528], [-4.027, 2.531, 24.528], [-8.063, 2.531, 24.528]]}, "run_times": ["search of a film's placings with PET-MAD (72 atoms): 67 s on 16 vCPUs (AMD EPYC).", "r²SCAN+rVV10 relaxation of a slab, 5 runs (32 to 72 atoms): 49 to 237 s each on 16 vCPUs (AMD EPYC, Intel Xeon).", "r²SCAN+rVV10 levels of a slab (72 atoms): 76 s on 16 vCPUs (Intel Xeon)."]}